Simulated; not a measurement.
{"formula": "NaVOF4·H2O", "space_group": "Pna2_1", "property": "band gap", "method": {"name": "HSE06, without phonons or spin–orbit coupling, but for the values that name the coupling", "program": "dft"}, "notes": ["Coordinates of k are in the reciprocal axes of the conventional cell."], "caution": "The crystal's structure or ground state is in some doubt; see the notes after the results.", "values": {"band_gap_eV": 5.16, "gap_type": "direct", "valence_top_at": "zone-boundary point k = (0, 0.5, 0.5)", "conduction_bottom_at": "zone-boundary point k = (0, 0.5, 0.5)", "least_direct_gap_eV": 5.16, "band_gap_with_spin_orbit_eV": 5.16}, "structure": {"cell": {"a": 9.811, "b": 9.533, "c": 4.893}, "sites": [["Na", "4a", 0.1246, 0.0956, 0], ["V", "4a", 0.111, 0.7278, 0.0337], ["O", "4a", 0.0156, 0.6156, 0.1709], ["O", "4a", 0.251, 0.9034, 0.8175], ["H", "4a", 0.1559, 0.403, 0.3828], ["H", "4a", 0.2561, 0.8879, 0.6218], ["F", "4a", -0.0196, 0.2421, 0.2185], ["F", "4a", 0.0317, 0.8917, 0.1588], ["F", "4a", 0.2294, 0.6145, 0.8577], ["F", "4a", 0.2596, 0.2577, 0.7954]], "relaxed_in": "r²SCAN", "starting_structure": "a measured one from the Crystallography Open Database"}, "ground_state": {"method": "r²SCAN", "program": "dft", "energy_above_hull_meV_per_atom": 0, "band_gap_eV": 3.53, "magnetic_order": "none"}, "notes_on_the_results": {"notes": ["Spin–orbit coupling doesn't change the gap in r²SCAN on this structure, and so is taken not to change HSE06's.", "The remaining notes are on the crystal's structure and ground state.", "The crystal's relaxation moved far from the starting structure."], "on_the_method": {"known_error": "In our tests on 35 oxides of early transition metals to which it gave over 4 eV, HSE06's gap was always wider than the measured one, mostly an edge of absorption, by 1.0 eV on average."}}, "run_times": {"this_property": ["HSE06 single point with band energies (40 atoms, 12 k-points, bands at 6 k-points): 72 s on 16 vCPUs (AMD EPYC).", "r²SCAN+SOC single point with band energies (40 atoms, 24 k-points, with a search for the band edges over many further k-points): 1.9 min on 16 vCPUs (AMD EPYC).", "Together these used 50 vCPU-minutes.", "Of these, the runs added for a study of the band edges with spin–orbit coupling (methods run: r²SCAN+SOC) used 31 vCPU-minutes.", "A calculation may also rest on runs that weren't added for it."]}}